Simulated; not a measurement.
{"formula": "BaZn(BO3)F", "space_group": "P-6", "property": "point defect", "of": {"defect": "La on Ba's site"}, "method": {"name": "r²SCAN supercell at one k-point, searched from several starting structures in PBEsol, relaxed in VASP, given its energies by single points in our DFT code, corrected for its size, and set against HSE06's band edges", "program": "VASP 6.6.1 for the supercells' structures, with our DFT code for their energies, our DFT code for the band edges and the permittivity, and pydefect 0.10.1 for the correction", "known_error": "Twenty donors' levels were 0.15 eV from measured ones on average, but the seven deeper than 0.1 eV were 0.4 off and the worst 1.4; formation energies were 0.5 eV off for Schottky and Frenkel pairs, nearly all in halides, and a like calculation of neutral oxygen vacancies was 0.8 eV off. All those tests but the oxygen vacancies' had VASP's energies for the supercells, and not our DFT code's. The cells weren't relaxed again in our DFT code, which would usually change the energies only slightly."}, "notes": ["Charges from +1 to −1 were calculated, in a supercell of 56 atoms whose images lie 10.0 Å apart. There, at one mean-value k-point, away from Γ, VASP relaxed eleven defect structures with PBEsol, and then, with r²SCAN, the best at each charge that the defect held. A relaxation stops, often at its first step in the second functional, once it is predicted to gain under 4 meV more in the first or 8 meV in the second, and that gain is counted. One that runs out of steps may have up to 50 meV left. The size correction (after Kumagai and Oba) uses a static permittivity of 8.9 to 11.7 by axis.", "The remaining notes are on the crystal's structure and ground state.", "The gap in r²SCAN is typically 20 to 30% too narrow, by our tests."], "caution": "Some of these results are doubtful; see the notes after them.", "structure": {"cell": {"a": 5.062, "c": 4.294}, "sites": [["Ba", "1a", 0, 0, 0], ["Zn", "1d", "1/3", "2/3", 0.5], ["B", "1f", "2/3", "1/3", 0.5], ["O", "3k", 0.3837, 0.074, 0.5], ["F", "1c", "1/3", "2/3", 0]], "relaxed_in": "r²SCAN", "starting_structure": "a measured one from the Crystallography Open Database"}, "values": {"host_band_gap_eV": 5.47, "stable_charges": [1, 0], "further_charges_may_be_stable": true, "transition_levels": [{"charges": "+1/0", "above_valence_band_eV": null, "below_conduction_band_eV": null}], "formation_energy_with_fermi_level_at_valence_band_top_eV": {"+1": -2.54, "0": null}, "formation_energy_with_fermi_level_in_mid_gap_eV": 0.19, "growth_for_these_energies": {"favours_the_defect": "most", "chemical_potentials_from_elements_at_0_K_eV": {"La": -4.97, "Ba": -3.39}, "in_equilibrium_with": ["the phases into which the crystal would decompose, in its place", "elemental Zn", "solid BaF₂ from the Materials Project", "solid Ba₅Zn₂(BO₃)₄F₂ from the Materials Project", "solid LaBO₃ from the Materials Project"]}, "unpaired_electrons": {"+1": 0, "0": 1}}, "ground_state": {"method": "r²SCAN", "program": "our DFT code", "energy_above_hull_meV_per_atom": 8, "magnetic_order": "none"}, "notes_on_the_results": {"notes": ["Aligned by the mean electrostatic potential, HSE06's valence-band top lies 0.88 eV below r²SCAN's, and its conduction-band bottom 0.38 eV above r²SCAN's, whose gap is 4.21 eV with the supercell's settings. Unless it is said below, a deep level stays put while those edges move, so its depth changes by that edge's shift.", "The formation energies and levels are from single points in our DFT code with r²SCAN, at the same k-point, on the structures that VASP relaxed: the perfect cell's and the defect's at charges of +1 and −1, and also as the trapped electron distorts it. The elements' energies are our DFT code's too, as the chemical potentials are. The structures, the spins, the orbitals that decide which states count and the relaxation that follows a capture are VASP's. So are r²SCAN's own gap and band edges above.", "It isn't known whether the defect can turn negative.", "At a charge of +1, it has 3 F at 2.48 to 2.53 Å and 6 O at 2.58 to 2.67 Å, where Ba had 6 O at 2.79 Å and 3 F at 2.92 Å. At a charge of 0 the defect has the localised electron. 100% of its orbital is on one La. The La's 3 bonds to F, of 2.48 to 2.53 Å, lengthen by between 0.33 and 0.36 Å, and its 6 bonds to O, of 2.58 to 2.67 Å, lengthen by between 0.08 and 0.17 Å.", "These energies put the crystal 8 meV per atom above its competing phases of other formulas, which is within the functional's error, so it is taken as level with them, which narrows the chemical potentials' range or fixes them.", "The following capture's numbers are only for information, and aren't settled, since the energy of one of its two charges isn't. At a charge of 0 the defect can capture a hole from the valence-band top, which frees 4.05 eV. The atoms then move, by 5.7 amu^½ Å in mass-weighted distance, and give 1.51 eV to phonons, so the emission peaks at 2.55 eV. Of that relaxation, 0.57 eV is the correction for the cell's size, mostly for the ions' polarisation beyond it. The motion and its forces are only those within the cell. By the forces that set off that motion, the phonons' mean energy is 50 meV, and so the Huang–Rhys factor is 30. That makes the band 0.65 eV wide at half its height in the cold, and 0.75 eV at 300 K. The two states' parabolas cross 1.1 eV up, which is the classical barrier to capture without light. Any error in HSE06's gap passes into these energies.", "Where La has a partly filled d or f shell, its levels are less sure, since r²SCAN misplaces such a shell. At a charge of −1 the extra electrons spread widely from each of the search's usual starting structures that settled in PBEsol, whose conduction band lies too low. So four distorted starting structures were relaxed again at a k-point where that band lies 0.88 eV higher. The lowest structure that kept those electrons localised was relaxed in r²SCAN at the usual k-point, and kept them there too.", "At a charge of 0 the electron settles on La, whose empty 4f levels r²SCAN puts too low, so that charge's energy and levels aren't settled.", "These numbers aren't settled, and are only for information. With the Fermi level at the valence-band top, the formation energy came out at 1.51 eV at a charge of 0. A localised carrier's energy is from an orbital of the distorted cell without it, and moves with its band edge from r²SCAN to HSE06. Counted from the valence-band top, the runs put the level (+1/0) at 4.05 eV.", "With the Fermi level at the valence-band top, the formation energy is 8.45 eV at a charge of −1. By these runs that charge is never stable, and in a larger cell the defect may not keep it.", "F₂ and O₂ are taken as no richer than at 1000 K and 1 bar, and all else is at 0 K. With the Fermi level less than 2.54 eV above the valence-band top its energy is below zero, so it would form until it had pushed the Fermi level back.", "Only the nearest neighbours are listed, so longer bonds may be left out. HSE06 often makes so wide a gap too narrow, by a few tenths of an eV or, in the widest, by over 2 eV, so levels may lie further from one edge or both than is given, and one just inside the true gap may be missed. The edges' error also passes into the formation energies of charged states, and of those with a shallow or localised carrier.", "Since r²SCAN puts La's 4f levels too low, the charge of 0 may not be stable at all."]}, "run_times": {"this_property": ["Our DFT code, r²SCAN single point, 5 runs: from 5 s (7 atoms, 150 k-points) to 23 s (56 atoms, 1 k-point, charged cell) on 4 vCPUs (Intel Xeon), summing to 86 s.", "Our DFT code, HSE06 single point with band energies (7 atoms, 80 k-points, bands at 3 k-points): 20 s on 16 vCPUs (AMD EPYC).", "Our DFT code, r²SCAN single point with band energies (7 atoms, 252 k-points, bands at 4 k-points): 7 s on 4 vCPUs (AMD EPYC).", "Our DFT code, r²SCAN DFPT Γ-point phonons, permittivity and Born charges with their ground state (7 atoms, 150 k-points, further k-points of its own for the field's response): 10 s on 16 vCPUs (AMD EPYC).", "pydefect, finite-size charge corrections, 15 runs: 2 to 4 s each on 4 vCPUs (AMD EPYC), summing to 41 s.", "Our DFT code, r²SCAN single point with band energies (7 atoms, 252 k-points, bands at 18 k-points): 11 s on 4 vCPUs (Intel Xeon).", "Its runs, timed or not, include those on the perfect crystal, and any on an element, but not those behind its hull of competing phases."]}}